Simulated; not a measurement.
{"formula": "Fe2PdPt9", "space_group": "P4/mmm", "property": "Bader charges", "method": {"name": "r²SCAN, with Bader's analysis of the density", "program": "our DFT code", "known_error": "In our tests on over 100 crystals, our DFT code's and VASP's mean charges of an element differed by 0.01 e in the median, and by about 0.3 e at most, in perchlorates, where our DFT code's match a calculation with all the electrons."}, "notes": ["Sites are numbered by element in the order of the structure's list, and are given only where an element's atoms differ by 0.05 e or more.", "A Bader charge is not an oxidation state: in a salt it's usually smaller, and in an alloy it also counts how the atoms share the space.", "Our own script averages the atoms' charges, and gives any maximum of the density on a bond between two like atoms of a non-metal or metalloid to those atoms.", "Electrons between the atoms, as in an electride, count as an atom's unless the density has a maximum there.", "The values leave out spin–orbit coupling.", "The remaining notes are on the crystal's structure and ground state.", "r²SCAN can give a metal moments that are too large, or that the real one lacks, and can choose the wrong order."], "structure": {"cell": {"a": 3.908, "c": 11.651}, "sites": [["Fe", "2g", 0, 0, 0.3304], ["Pd", "1a", 0, 0, 0], ["Pt", "1c", 0.5, 0.5, 0], ["Pt", "2e", 0, 0.5, 0.5], ["Pt", "2h", 0.5, 0.5, 0.3364], ["Pt", "4i", 0, 0.5, 0.1731]], "relaxed_in": "r²SCAN", "starting_structure": "a calculated one from the Alexandria database"}, "values": {"mean_charges_e": {"Fe": 1.05, "Pd": 0.15, "Pt": -0.25}, "charges_of_unlike_sites_e": {"Pt1": -0.12, "Pt2": -0.33, "Pt3": -0.3, "Pt4": -0.22}, "mean_basin_volumes_Å3": {"Fe": 9.4, "Pd": 13.7, "Pt": 16.2}}, "ground_state": {"method": "r²SCAN", "program": "our DFT code", "energy_above_hull_meV_per_atom": 0, "magnetic_order": "ferromagnetic"}, "run_times": {"this_property": ["Our DFT code, r²SCAN single point with Bader charges (12 atoms, 648 k-points, spin-polarised): 41 s on 16 vCPUs (AMD EPYC)."]}}